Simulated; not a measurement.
{"formula": "W7Mo4Cr", "space_group": "P1", "property": "Bader charges", "method": {"name": "r²SCAN, with Bader's analysis of the density", "program": "our DFT code", "known_error": "In our tests on over 100 crystals, our DFT code's and VASP's mean charges of an element differed by 0.01 e in the median, and by about 0.3 e at most, in perchlorates, where our DFT code's match a calculation with all the electrons."}, "notes": ["Sites are numbered by element in the order of the structure's list, and are given only where an element's atoms differ by 0.05 e or more.", "A Bader charge is not an oxidation state: in a salt it's usually smaller, and in an alloy it also counts how the atoms share the space.", "Our own script averages the atoms' charges, and gives any maximum of the density on a bond between two like atoms of a non-metal or metalloid to those atoms.", "Electrons between the atoms, as in an electride, count as an atom's unless the density has a maximum there.", "The values leave out spin–orbit coupling.", "The remaining notes are on the crystal's structure and ground state.", "r²SCAN puts the magnetic metals Cr, Fe and Co too low in energy beside many of their compounds, so one that has been made can seem unstable, most of all where that element is among its competing phases.", "r²SCAN can give a metal moments that are too large, or that the real one lacks, and can choose the wrong order."], "values": {"mean_charges_e": {"W": -0.12, "Mo": 0.11, "Cr": 0.41}, "charges_of_unlike_sites_e": {"W1": -0.17, "W2": -0.17, "W3": -0.07, "W4": -0.06, "W5": -0.13, "W6": -0.08, "W7": -0.17, "Mo1": 0.14, "Mo2": 0.16, "Mo3": 0.08, "Mo4": 0.06}, "mean_basin_volumes_Å3": {"W": 16.5, "Mo": 15.0, "Cr": 11.7}}, "structure": {"cell": {"a": 2.726, "b": 7.707, "c": 9.298, "alpha": 106.05, "beta": 95.62, "gamma": 89.99}, "sites": [["W", "1a", 0, 0, 0], ["W", "1a", 0.0839, 0.5781, 0.2472], ["W", "1a", 0.1715, 0.1644, 0.5002], ["W", "1a", 0.2547, 0.7473, 0.751], ["W", "1a", 0.7487, 0.2481, 0.2469], ["W", "1a", 0.8323, 0.8308, 0.5002], ["W", "1a", 0.9153, 0.4132, 0.7536], ["Mo", "1a", 0.4181, 0.9138, 0.2495], ["Mo", "1a", 0.5003, 0.4971, 0.5002], ["Mo", "1a", 0.5875, 0.0835, 0.7531], ["Mo", "1a", 0.6691, 0.6609, 0.0002], ["Cr", "1a", 0.3356, 0.3306, 0.0006]], "relaxed_in": "r²SCAN", "starting_structure": "a calculated one from the Alexandria database"}, "ground_state": {"method": "r²SCAN", "program": "our DFT code", "energy_above_hull_meV_per_atom": 56, "magnetic_order": "antiferromagnetic"}, "run_times": {"this_property": ["Our DFT code, r²SCAN single point with Bader charges (24 atoms, 270 k-points, spin-polarised): 10 min on 16 vCPUs (AMD EPYC)."]}}